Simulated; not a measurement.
{"material": "Ba(110) on YB-ended YB₂(11−21) (aluminium diboride structure)", "family": "metal films on borides", "design": {"metal": "Ba(110)", "substrate": "YB2(11-21):YB"}, "interface": "Ba(110) on YB-ended YB₂(11−21) (aluminium diboride structure)", "metal_structure": "bcc", "model": "A clean film on a clean face, at 0 K. It is strained to a common cell with at least six of its atoms to a layer, and never to a smaller one or a multiple of that, even where the two lattices match, so it usually meets the face at many different sites. The work of adhesion is the work to part them, or twice the metal's surface energy if that is less. The contact angle follows from it by the Young–Dupré equation.", "method": "r²SCAN+rVV10 with PAW at 450 eV, in the DFT code. The learned potential PET-MAD searched for the face's reconstruction and the film's placing, and DFT relaxed the lowest that it found, with the ceramic's lower half held and the film's outer layers rigid. There is no dipole correction. Each material's crystal and surface energy, and an insulator's band edges, were calculated once beforehand, and aren't among this design's timed runs.", "check_against_measurements": {"summary": "The work of adhesion was compared with published wetting, mostly read at second hand (Samsonov 1973, Passerone 2006 and 2007, and others). Nearly all is of liquid drops, whose works were divided by 0.78, the median ratio of the liquids' measured tensions to the calculated surface energies. On 18 pairs, changes were 1.21 J/m² off, against 1.36 for predicting none. All 18 were calculated to wet fully, though 13 were measured at over 90°, perhaps on oxidised faces. Each value is then twice the metal's surface energy, whatever the substrate. With one disputed pair, Cu on TiB₂, the method is no better than predicting no change. The height is unchecked. Those pairs are all on TiB₂, ZrB₂ and HfB₂, so the other borides are unchecked, as are films of Sb, Bi and compounds.", "properties": {"work of adhesion": {"bar": "missed, with an error in a change of 1.21 J/m² where at most 0.45 was allowed, and 55% of signs right where 80% were needed", "least_change_taken_as_resolved": "1.3 J/m²"}}}, "warnings": ["This face's ending names its highest atoms, or an ionic crystal's highest cation, which needn't make up its whole outer plane."], "caution": "Some of these results are doubtful; see the notes after them.", "work_of_adhesion_J_per_m2": 0.8, "work_to_part_J_per_m2": 1.74, "work_to_part_before_sides_relax_J_per_m2": 2.35, "work_to_part_by_PET_MAD_J_per_m2": 1.52, "given_back_as_sides_relax_J_per_m2": {"film": 0.24, "ceramic": 0.37}, "contact_angle_degrees": 0, "metal_surface_energy_J_per_m2": 0.4, "ceramic_surface_energy_mean_of_both_faces_J_per_m2": 2.2, "first_layer_above_highest_ceramic_atom_angstrom": 2.06, "first_layer_to_nearest_ceramic_atom": {"Ba–Y": {"least_angstrom": 3.38, "mean_angstrom": 3.81, "film_atoms": 7, "film_atoms_near_the_least": 2, "near_means_within_angstrom": 0.35}, "Ba–B": {"least_angstrom": 2.81, "mean_angstrom": 2.93, "film_atoms": 7, "film_atoms_near_the_least": 7, "near_means_within_angstrom": 0.35}}, "in_the_top_angstrom_of_a_cell_of_the_bare_face": "2 B and 1 Y", "area_angstrom2": 119.7, "film_principal_strains": [0.0287, -0.0634], "angle_as_laid_between_film_shortest_in_plane_bond_and_face_shortest_repeat_degrees": 18.0, "k_mesh": [5, 1, 1], "crystals": ["YB₂ is indexed in P6/mmm, with a = 3.294 Å, c = 3.857 Å, as DFT relaxed it. It started from the Crystallography Open Database's entry 1510853, which PET-MAD relaxed first."], "structure_relaxed_by_PET_MAD": {"cell_angstrom": [[1.863, 4.718, 0.0], [-21.637, 9.436, 0.0], [0.0, 0.0, 32.414]], "elements": ["Y", "Y", "Y", "Y", "Y", "B", "B", "B", "B", "B", "B", "B", "B", "B", "B", "Y", "Y", "Y", "Y", "Y", "B", "B", "B", "B", "B", "B", "B", "B", "B", "B", "Y", "Y", "Y", "Y", "Y", "B", "B", "B", "B", "B", "B", "B", "B", "B", "B", "Y", "Y", "Y", "Y", "Y", "B", "B", "B", "B", "B", "B", "B", "B", "B", "B", "Y", "Y", "Y", "Y", "Y", "B", "B", "B", "B", "B", "B", "B", "B", "B", "B", "Y", "Y", "Y", "Y", "Y", "B", "B", "B", "B", "B", "B", "B", "B", "B", "B", "Ba", "Ba", "Ba", "Ba", "Ba", "Ba", "Ba", "Ba", "Ba", "Ba", "Ba", "Ba", "Ba", "Ba", "Ba", "Ba", "Ba", "Ba", "Ba", "Ba", "Ba", "Ba", "Ba", "Ba", "Ba", "Ba", "Ba", "Ba"], "positions_angstrom": [[-1.234, 2.607, 5.5], [-4.443, 7.325, 5.5], [-9.516, 7.325, 5.5], [-14.588, 7.325, 5.5], [-17.798, 12.043, 5.5], [0.433, 4.78, 6.445], [-4.639, 4.78, 6.445], [-9.712, 4.78, 6.445], [-12.922, 9.498, 6.445], [-17.994, 9.498, 6.445], [-3.678, 3.37, 6.446], [-6.888, 8.088, 6.446], [-11.96, 8.088, 6.446], [-17.033, 8.088, 6.446], [-20.242, 12.806, 6.446], [-2.147, 5.439, 6.98], [-7.219, 5.439, 6.98], [-12.292, 5.439, 6.98], [-15.501, 10.157, 6.98], [-20.574, 10.157, 6.98], [-1.477, 1.304, 7.788], [-4.687, 6.022, 7.788], [-9.759, 6.022, 7.788], [-12.969, 10.74, 7.788], [-18.041, 10.74, 7.788], [-2.546, 2.871, 7.791], [-5.756, 7.589, 7.791], [-10.828, 7.589, 7.791], [-15.901, 7.589, 7.791], [-19.11, 12.307, 7.791], [-0.023, 3.443, 8.577], [-5.096, 3.443, 8.577], [-8.306, 8.161, 8.577], [-13.378, 8.161, 8.577], [-18.45, 8.161, 8.577], [-2.536, 4.026, 9.304], [-7.609, 4.026, 9.304], [-10.818, 8.744, 9.304], [-15.891, 8.744, 9.304], [-19.1, 13.462, 9.304], [-0.397, 0.88, 9.304], [-3.606, 5.598, 9.304], [-8.679, 5.598, 9.304], [-11.888, 10.316, 9.304], [-16.961, 10.316, 9.304], [-2.912, 1.46, 10.044], [-6.131, 6.173, 10.044], [-11.201, 6.175, 10.047], [-14.407, 10.895, 10.04], [-19.478, 10.904, 10.032], [-1.485, 3.599, 10.831], [-6.564, 3.592, 10.84], [-9.774, 8.312, 10.832], [-14.84, 8.314, 10.842], [-18.045, 13.037, 10.822], [-0.406, 2.028, 10.82], [-3.615, 6.76, 10.814], [-8.697, 6.757, 10.818], [-13.753, 6.753, 10.83], [-16.966, 11.492, 10.805], [1.073, 4.154, 11.751], [-3.976, 4.166, 11.684], [-9.077, 4.165, 11.708], [-12.26, 8.884, 11.692], [-17.338, 8.911, 11.696], [-1.493, 4.83, 12.211], [-6.57, 4.788, 12.244], [-9.761, 9.524, 12.245], [-14.849, 9.536, 12.241], [-19.875, 9.509, 12.199], [-2.434, 5.583, 13.627], [-7.568, 5.511, 13.559], [-12.541, 5.588, 13.662], [-15.851, 10.315, 13.565], [-20.742, 10.279, 13.537], [-1.65, 2.122, 13.252], [-4.905, 6.826, 13.167], [-10.0, 6.871, 13.24], [-15.048, 6.819, 13.177], [-18.253, 11.636, 13.24], [0.66, 1.548, 12.092], [-2.556, 6.29, 12.12], [-7.632, 6.284, 12.119], [-12.687, 6.277, 12.14], [-15.9, 11.036, 12.104], [-1.171, 4.512, 13.848], [-6.373, 4.499, 14.005], [-11.218, 4.541, 13.892], [-14.729, 9.193, 13.964], [-19.439, 9.314, 13.878], [-9.448, 10.096, 16.558], [-5.169, 12.302, 15.65], [-2.353, 8.406, 15.633], [-15.256, 12.889, 15.623], [-10.772, 13.455, 15.713], [-22.344, 14.185, 16.52], [-18.406, 15.146, 16.373], [-8.604, 12.876, 19.988], [-6.278, 9.631, 19.824], [-4.037, 6.228, 19.596], [-15.045, 15.026, 19.757], [-12.763, 11.562, 19.591], [-21.587, 16.879, 19.94], [-19.299, 13.503, 20.086], [-9.562, 10.544, 23.372], [-5.407, 11.892, 23.372], [-3.114, 8.522, 23.372], [-16.01, 12.566, 23.372], [-11.855, 13.914, 23.372], [-22.458, 14.588, 23.372], [-18.303, 15.936, 23.372], [-8.631, 12.903, 26.914], [-6.338, 9.533, 26.914], [-4.046, 6.163, 26.914], [-15.079, 14.925, 26.914], [-12.786, 11.555, 26.914], [-21.527, 16.947, 26.914], [-19.234, 13.577, 26.914]]}, "structure_relaxed_by_DFT": {"cell_angstrom": [[1.863, 4.718, 0.0], [-21.637, 9.436, 0.0], [0.0, 0.0, 32.414]], "elements": ["Y", "Y", "Y", "Y", "Y", "B", "B", "B", "B", "B", "B", "B", "B", "B", "B", "Y", "Y", "Y", "Y", "Y", "B", "B", "B", "B", "B", "B", "B", "B", "B", "B", "Y", "Y", "Y", "Y", "Y", "B", "B", "B", "B", "B", "B", "B", "B", "B", "B", "Y", "Y", "Y", "Y", "Y", "B", "B", "B", "B", "B", "B", "B", "B", "B", "B", "Y", "Y", "Y", "Y", "Y", "B", "B", "B", "B", "B", "B", "B", "B", "B", "B", "Y", "Y", "Y", "Y", "Y", "B", "B", "B", "B", "B", "B", "B", "B", "B", "B", "Ba", "Ba", "Ba", "Ba", "Ba", "Ba", "Ba", "Ba", "Ba", "Ba", "Ba", "Ba", "Ba", "Ba", "Ba", "Ba", "Ba", "Ba", "Ba", "Ba", "Ba", "Ba", "Ba", "Ba", "Ba", "Ba", "Ba", "Ba"], "positions_angstrom": [[-1.234, 2.607, 5.5], [-4.443, 7.325, 5.5], [-9.516, 7.325, 5.5], [-14.588, 7.325, 5.5], [-17.798, 12.043, 5.5], [0.433, 4.78, 6.445], [-4.639, 4.78, 6.445], [-9.712, 4.78, 6.445], [-12.922, 9.498, 6.445], [-17.994, 9.498, 6.445], [-3.678, 3.37, 6.446], [-6.888, 8.088, 6.446], [-11.96, 8.088, 6.446], [-17.033, 8.088, 6.446], [-20.242, 12.806, 6.446], [-2.147, 5.439, 6.98], [-7.219, 5.439, 6.98], [-12.292, 5.439, 6.98], [-15.501, 10.157, 6.98], [-20.574, 10.157, 6.98], [-1.477, 1.304, 7.788], [-4.687, 6.022, 7.788], [-9.759, 6.022, 7.788], [-12.969, 10.74, 7.788], [-18.041, 10.74, 7.788], [-2.546, 2.871, 7.791], [-5.756, 7.589, 7.791], [-10.828, 7.589, 7.791], [-15.901, 7.589, 7.791], [-19.11, 12.307, 7.791], [-0.023, 3.443, 8.577], [-5.096, 3.443, 8.577], [-8.306, 8.161, 8.577], [-13.378, 8.161, 8.577], [-18.45, 8.161, 8.577], [-2.536, 4.026, 9.304], [-7.609, 4.026, 9.304], [-10.818, 8.744, 9.304], [-15.891, 8.744, 9.304], [-19.1, 13.462, 9.304], [-0.397, 0.88, 9.304], [-3.606, 5.598, 9.304], [-8.679, 5.598, 9.304], [-11.888, 10.316, 9.304], [-16.961, 10.316, 9.304], [-2.925, 1.443, 10.016], [-6.138, 6.166, 10.016], [-11.206, 6.17, 10.028], [-14.421, 10.882, 10.023], [-19.484, 10.895, 10.008], [-1.492, 3.582, 10.806], [-6.57, 3.589, 10.803], [-9.772, 8.306, 10.812], [-14.852, 8.31, 10.812], [-18.06, 13.022, 10.79], [-0.426, 2.011, 10.789], [-3.626, 6.746, 10.778], [-8.713, 6.751, 10.795], [-13.765, 6.734, 10.804], [-17.0, 11.475, 10.781], [1.058, 4.147, 11.708], [-3.977, 4.159, 11.682], [-9.07, 4.167, 11.701], [-12.267, 8.88, 11.651], [-17.351, 8.893, 11.727], [-1.517, 4.782, 12.203], [-6.579, 4.761, 12.206], [-9.758, 9.497, 12.218], [-14.884, 9.49, 12.215], [-19.898, 9.475, 12.16], [-2.512, 5.554, 13.537], [-7.566, 5.501, 13.508], [-12.584, 5.482, 13.604], [-15.895, 10.301, 13.502], [-20.798, 10.197, 13.509], [-1.669, 2.057, 13.191], [-4.907, 6.8, 13.09], [-10.024, 6.855, 13.191], [-15.041, 6.763, 13.137], [-18.33, 11.632, 13.178], [0.681, 1.561, 12.081], [-2.524, 6.328, 12.085], [-7.623, 6.326, 12.104], [-12.653, 6.299, 12.133], [-15.922, 11.063, 12.079], [-1.373, 4.444, 13.896], [-6.431, 4.443, 13.947], [-11.237, 4.541, 13.907], [-14.879, 9.14, 13.937], [-19.451, 9.292, 13.829], [-9.648, 9.986, 16.65], [-5.151, 12.565, 15.516], [-2.285, 8.332, 15.594], [-15.373, 12.77, 15.59], [-10.911, 13.241, 15.685], [-22.07, 13.994, 16.557], [-18.253, 15.029, 16.423], [-8.604, 12.843, 20.087], [-6.224, 9.631, 19.735], [-3.954, 6.15, 19.683], [-15.014, 14.992, 19.754], [-12.742, 11.514, 19.663], [-21.534, 16.834, 19.991], [-19.234, 13.489, 20.094], [-9.553, 10.531, 23.412], [-5.398, 11.879, 23.412], [-3.105, 8.509, 23.412], [-16.001, 12.553, 23.412], [-11.846, 13.901, 23.412], [-22.449, 14.575, 23.412], [-18.294, 15.923, 23.412], [-8.622, 12.89, 26.954], [-6.329, 9.52, 26.954], [-4.036, 6.15, 26.954], [-15.07, 14.912, 26.954], [-12.777, 11.542, 26.954], [-21.518, 16.934, 26.954], [-19.225, 13.564, 26.954]]}, "work_of_adhesion_is_capped": "The calculated work to part is larger than the metal's own work of cohesion, so the work of adhesion is the latter. The work to part is the interface's, and a margin of under about 0.1 J/m² doesn't settle which would break first.", "notes_on_the_results": {"warnings": ["The first layer's atoms have moved sideways against one another by 0.6 Å in rms, so that layer has turned or rearranged under the rest of the film, and the results are for that structure. In PET-MAD this placing takes 1.52 J/m² to part, against a median of 1.52 for all 16.", "The ceramic's top, from which the height is taken, is at its highest B, and 0.38 Å above the bare face's. Of the atoms in its outer 1 Å, 10 of 10 B have risen by 0.26 to 0.43 Å and 5 of 5 Y have sunk by 0.35 to 0.45 Å."]}, "run_times": ["search of a film's placings with PET-MAD (118 atoms): 128 s on 16 vCPUs (Intel Xeon).", "r²SCAN+rVV10 relaxation of a slab, 5 runs (28 to 118 atoms): 42 to 1,008 s each on 16 vCPUs (Intel Xeon)."]}